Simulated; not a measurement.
{"step": "RhCl3* + Al* → RhCl2* + AlCl*", "covered_by": "Al*, 12 in the cell, or 11.9 a nm²", "face": "Rh(111)", "about": "Part of a network of reactions for the thermal atomic layer deposition of Rh on itself. The slab was cut from the crystal at rev-vdW-DF2's lattice (a = 3.811 Å), and is 6.6 Å thick, with its lowest 50% of atoms held. In rev-vdW-DF2's tests of this slab with Cl, CO and an adatom, a finer k-mesh than the energies' moved an energy of adsorption by up to 0.01 eV (0.6%), a wider cell (where the site was the same) by 0.04 eV (2.1%), and more held layers by 0.06 eV (3.0%), where the percentages are of those energies' mean size. The clean slab has no moment in rev-vdW-DF2, but r²SCAN+rVV10 has a magnetic state that is 3 meV an atom lower, which isn't used.", "method": "Plane-wave PAW DFT in our DFT code. rev-vdW-DF2 made the structures and vibrations, from starts that learned potentials proposed, and r²SCAN+rVV10, optB88-vdW and RPBE are single points on those structures. optB88-vdW is close kin to rev-vdW-DF2, so their agreement shows little. RPBE has no dispersion, so it binds large fragments too weakly, to the slab and to each other. A star marks what is adsorbed. Energies are electronic, with no zero-point energy unless they say so. PET-MAD ran with D3 dispersion. The slab is Rh64, with its lowest 32 atoms held, in a cell of 1.01 nm² by 27.5 Å, with a dipole correction. Its k-mesh is 2×2 shifted for structures and 3×3 shifted for energies, which are extrapolated from a Gaussian smearing of 0.2 eV. Each energy had a search for lower electronic states. rev-vdW-DF2's also tested for a magnet, and the other methods have spin only where it found one. In a bond or a structure the slab's atoms are marked (s) and the layer's (l), and z is from the slab's highest atom under the layer alone. Atoms count as bonded within 1.22 times the sum of their covalent radii plus 0.1 Å, and hollows of different stacking aren't told apart. The layer serves as the surface. Its atoms stay near their places in the lowest arrangement found in which all touch the slab, and none of the slab's moves by over about 1.8 Å. Each energy is taken against that layer alone. Whatever the equation names is added to the whole layer. Whether such a layer would form, or last at a process's temperature, isn't tested here. Each reactant and product is at its lowest found, in a cell of its own with the whole layer. But RhCl3* was sought by landing the free molecule, so a lower form may lie behind a barrier. A path may pass through such a form, and the values still count from the given one.", "the_layer_alone_in_rev-vdW-DF2": {"copies_by_their_bonds": {"Al to 3 Rh": 12}, "contacts_of_bonding_length_between_copies": {"Al–Al": 27}}, "search": "The learned potential PET-MAD began 36 scans and 80 guesses with the bonds half made, and refined the lowest.", "known_errors": ["Against 15 barriers of small molecules on Ru, Rh, Ir and NiAl, derived from measurements (three are those of functionals that match molecular beams, one of them RPBE), the mean absolute error was 0.41 eV (46% of the mean size) in rev-vdW-DF2, 0.50 (55%) in r²SCAN+rVV10, 0.35 (39%) in optB88-vdW and 0.16 (18%) in RPBE. On average rev-vdW-DF2 put the 7 from the gas 0.56 eV (77%) too low, the 5 splittings on the surface 0.29 eV (31%) too low and the 3 recombinations 0.28 eV (22%) too high. In rev-vdW-DF2, 29 differences between them of over 0.2 eV (0.87 on average) were 58% off, and 86% had the right sign. So rev-vdW-DF2 missed our pass mark (0.2 eV and 25%, with differences under 50% off and 85% right in sign). RPBE met it. Trends between faces are barely tested. No measured case had a halogen, a precursor or a large ligand, or was on Mo or a silicide.", "In all 26 whole reactions that were checked against tabulated enthalpies (of metal halides, carbonyls and RuO₄), all four methods put the way from the gaseous precursor to the film too far uphill, by a mean 1.6 to 1.9 eV a molecule (47% to 57% of the mean size). Their spread doesn't show this error, and how it's shared among the steps is unknown.", "That check is of clean faces. Among spectators only two values were checked, water's binding among O on Ru and CO's barrier to burning among O on Rh (with 0.44 of a layer, against the measured 0.5), and the mean absolute error was 0.18 eV (20% of the mean size) in rev-vdW-DF2, 0.33 (37%) in r²SCAN+rVV10, 0.18 (21%) in optB88-vdW and 0.27 (30%) in RPBE. These are too few for a pass.", "A lower arrangement may exist. A fragment that is no step's reactant has seldom had such a start.", "Of 161 random states and tops on covered faces, a search twice as long from another seed found one lower by over 0.1 eV for 29 (18%), by 1.12 eV at most, and only a higher one for 25. It found one for 1 of the 2 that had none.", "In 14 random cases with no spin in the narrower cells, VASP's r²SCAN+rVV10 gave the saddles' heights over their two ends within 0.008 eV of this program's on average (1.0% of their mean size), and 0.04 eV at worst."], "outcome": "Its barrier is unknown, which doesn't show that the step is slow. The search with the potential found no path from these reactants to these products.", "notes": ["RhCl3* has no energy on this layer, as no state was found in which both stay whole.", "The equation's Al* is a further atom on the whole layer, which is often bound more weakly than the layer's own, and its coverage isn't the layer's. Handing the same piece to the layer's own atoms is another step, the plain splitting.", "On the clean face's lowest proposed path DFT found no saddle, as it only falls towards the products, so there is no top to compare."], "doubts": ["Some of these results are doubtful; see the notes after them."], "notes_on_the_results": {"doubts": ["Al* moves distant atoms of the slab or the layer by up to 1.24 Å, so its energy may include a change of the face itself."]}, "run_times": ["a search for a fragment's layers with the learned potential PET-MAD (84 atoms): 578 s on 16 vCPUs (AMD EPYC).", "anneals by molecular dynamics, and relaxations with a learned potential, and not DFT (76 atoms): 73 s on one shared H100.", "relaxations with a learned potential, and not DFT (76 atoms): 1 s on one shared H100.", "rev-vdW-DF2 relaxation of a slab in our DFT code, 4 runs (76 atoms): 26 to 37 s each on 16 vCPUs (AMD EPYC).", "rev-vdW-DF2 single point on a slab in our DFT code, with a search for lower electronic states (76 atoms): 269 s on 16 vCPUs (AMD EPYC).", "a search for a fragment's poses with the learned potential PET-MAD (80 atoms): 976 s on 16 vCPUs (AMD EPYC).", "a search for a step's saddles with the learned potential PET-MAD (81 atoms): 2,443 s on 16 vCPUs (Intel Xeon)."]}